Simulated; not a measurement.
{"material": "amorphous SiO₂/largely crystalline HfO₂ with an oxide layer of W, at 10.9×10¹⁴ cations/cm²", "family": "thinner and thicker dipole layers between amorphous silica and largely crystalline hafnia", "design": {"dopant": "W", "codopant": null, "share": 50, "cations": 12}, "added_cations_1e14_per_cm2": {"W": 10.88}, "method": "Learned potentials made this structure. NEP89 quenched the two films, and PET-MAD relaxed them, and then, with every mass set to 25 u, melted the middle of the stack at 5000 K, held it at 3200 K for 4.5 ps, cooled it to 1400 K in 9 ps and then to 100 K, and relaxed it. r²SCAN at 500 eV (PAW, Γ point, dipole correction) then relaxed it for up to 12 steps, towards 0.12 eV/Å. Atoms tagged 0 stayed where the potentials put them, and those tagged 2 moved as one body. The undoped stacks' and crystalline oxides' values were calculated beforehand in the DFT code, with the same PAW files. A threshold shift is the vacuum step of a blank, which is the same stack with a layer of HfO₂, less this stack's. Each film's order is measured by the strongest Bragg peak of its outermost 12 cations, which is 1 in a perfect crystal. With only that many atoms, even a glass has a sizeable peak by chance. They are mostly atoms that are held during the melt, so either film can be less ordered nearer the layer. A cell counts only if a chain of bonds to oxygen joins the silica to the hafnia. By our own rule, a bond is within 1.25 times the sum of two covalent radii, or 3.1 Å for Ag, Cd, Hg, Tl, Pb, Bi and Po. This test wasn't applied to the blank's cells, or to those of the check against measurements. The blank's layer has as many cations as this one. What HSE06 adds to the blank is taken from a blank with eight.", "check_against_measurements": "At this dose the method failed its check. With La, Al and Y, mean shifts from the blank were 0.37 V off, where predicting no shift gives 0.29, though the three came out in the measured order. From the stack with no layer, which wasn't the check's zero, they were 0.20 V off. The measured values were interpolated or scaled from other doses, and the other elements and quantities are unchecked at this one. No measured shift was compared for W.", "limits": "There is no silicon channel, gate metal or fixed charge, and the layer was put at the interface by hand. The potentials have no explicit long-range electrostatics. PET-MAD's energies favour large dipoles more than r²SCAN's do, so it probably exaggerates differences between layers. The slab's free faces can set its gap. The melt's height is fixed by an assumed volume for each oxide, which the added thickness mostly repeats.", "zero_of_the_shifts": "The blank only adds HfO₂ to HfO₂, which should shift nothing, yet its vacuum step lies 0.41 ± 0.05 V from that of the stack with no layer, for an unknown cause. So the zero of these shifts is unsure by about that much, and those from the blank were mostly more negative than the measured ones. This layer's mean shift is negative from the blank and positive from the stack with no layer, so the calculation doesn't show which way it moves a threshold.", "threshold_shift_of_all_cells_V": {"mean": -0.392, "standard_error": 0.086, "cells": 108, "mean_from_the_stack_with_no_layer": 0.01}, "r2SCAN": {"vacuum_step_hafnia_less_silica_eV": -1.64, "slab_gap_eV": 2.882, "highest_filled_state_shares": {"Si": 0.04, "O": 0.95, "Hf": 0.0, "W": 0.01}, "lowest_empty_state_shares": {"Si": 0.01, "O": 0.39, "Hf": 0.01, "W": 0.59}, "threshold_shift_V": -0.08, "largest_force_left_eV_per_angstrom": 0.397, "dopants": {"W": {"effective_coordination_number": 4.6, "oxygen_bond_angstrom": 1.834, "share_of_its_oxygens_on_Si": 0.23, "share_of_its_oxygens_on_Hf": 0.31}}, "strongest_Bragg_peak_of_the_outermost": {"Hf": 1.0, "Si": 0.55}, "fewest_bonds_to_cut_to_part_the_films": 7, "Si_O_Si_bridges": 43, "oxygens_on_one_Si": 11, "O_O_bonds": 0}, "structure_from_the_learned_potentials": {"cell_angstrom": [10.5, 10.5, 33.0], "elements": "Si O O Si Si O O O O Si O O O Si O Si O Si O O O O Si O Si Si Si Si O O Si O O O Si Si Si Si O O O O Si O O O Si O O O O O O O O Si O O O O O O O O O Si O Si O Si O Si O O O Hf O O Hf O Hf Hf Hf O O Hf Hf O Hf O O O Hf O Hf O O O O O Hf Hf O O Hf O Hf O O O O O O Hf Hf O O Hf O O O O O Hf O Hf O O O Hf O Hf O O O Hf Hf O O Hf O O O O O O O O O O O O O O O W O O O W O O W O W O O O W O O O O O W W O W W O W O O O O W O O O W O O", "tags": "011110101110101011011100011100110011010010000101001111111101111000100001212211212121211222211211112122212211112111122122121122222212211212112121111111111111111111111111111111111111111111111111", "positions_angstrom": [[6.169, 8.598, 8.539], [0.608, 10.305, 11.774], [9.96, 3.181, 9.756], [9.738, 9.979, 11.005], [7.443, 5.828, 11.371], [3.147, 6.063, 6.78], [1.48, 1.028, 13.865], [7.966, 6.501, 6.036], [5.033, 8.244, 9.745], [8.182, 9.275, 13.504], [8.242, 0.91, 19.529], [3.481, 0.656, 8.199], [6.11, 5.146, 10.767], [1.668, 5.991, 7.47], [4.964, 8.148, 12.261], [1.436, 3.488, 6.17], [9.306, 8.144, 13.836], [2.135, 10.483, 12.348], [7.749, 8.847, 8.73], [6.497, 8.211, 17.229], [5.004, 1.165, 10.223], [2.734, 7.322, 11.212], [9.06, 3.06, 6.516], [9.16, 4.525, 7.161], [2.323, 1.757, 8.387], [10.136, 4.167, 11.022], [4.708, 4.779, 11.493], [2.19, 6.036, 10.415], [2.502, 4.258, 5.157], [5.231, 5.897, 5.38], [8.758, 7.824, 9.455], [8.704, 4.867, 11.222], [0.892, 1.212, 8.909], [1.892, 6.64, 8.95], [3.955, 8.394, 10.983], [9.687, 3.762, 13.859], [6.396, 6.218, 6.524], [9.832, 6.874, 14.671], [6.425, 4.864, 7.461], [9.197, 1.808, 7.55], [7.115, 6.282, 12.882], [5.918, 7.503, 7.379], [6.14, 3.351, 6.884], [2.119, 2.193, 6.835], [5.834, 2.175, 7.953], [2.928, 2.66, 9.616], [3.899, 4.96, 5.807], [3.137, 9.748, 11.179], [10.445, 3.09, 5.576], [4.702, 3.563, 6.135], [4.077, 0.817, 17.98], [9.678, 5.396, 14.008], [0.836, 5.264, 10.88], [2.582, 7.387, 16.973], [3.488, 5.086, 10.48], [3.821, 2.079, 10.892], [4.619, 3.204, 11.734], [9.172, 0.67, 10.04], [7.493, 2.953, 6.001], [8.251, 2.97, 13.988], [7.813, 7.155, 10.562], [9.986, 8.641, 10.091], [2.824, 1.431, 11.969], [9.209, 6.753, 8.367], [0.376, 6.528, 6.549], [5.028, 0.92, 8.618], [8.459, 9.646, 11.956], [9.854, 1.72, 9.032], [5.696, 10.062, 8.118], [9.309, 6.097, 6.919], [1.32, 4.409, 7.53], [7.792, 1.624, 14.795], [7.382, 10.132, 26.025], [2.367, 10.245, 20.303], [2.128, 2.396, 27.79], [5.632, 3.768, 26.315], [5.626, 6.267, 23.806], [0.319, 0.686, 22.122], [3.884, 6.352, 27.418], [0.891, 5.83, 22.818], [2.132, 3.766, 26.317], [5.664, 10.155, 22.31], [9.131, 9.018, 26.318], [5.66, 0.963, 23.846], [5.635, 5.206, 27.841], [7.361, 2.146, 23.752], [0.33, 7.476, 23.761], [7.381, 7.606, 25.834], [0.384, 6.353, 27.418], [0.379, 7.605, 25.833], [9.132, 7.648, 27.791], [5.658, 8.758, 24.208], [2.088, 10.034, 22.227], [5.634, 10.456, 27.84], [9.421, 4.799, 22.459], [2.164, 8.486, 24.126], [3.643, 5.882, 22.664], [9.061, 3.53, 24.061], [2.129, 7.646, 27.793], [0.023, 4.233, 18.592], [2.131, 9.017, 26.319], [7.384, 6.353, 27.417], [3.877, 7.605, 25.834], [5.693, 0.794, 20.486], [0.382, 1.104, 27.415], [0.382, 10.131, 26.027], [0.425, 2.068, 23.67], [3.916, 3.528, 22.2], [2.113, 0.883, 23.898], [7.342, 5.371, 22.5], [0.378, 2.355, 25.831], [9.15, 8.787, 24.142], [6.612, 5.424, 17.944], [3.686, 1.15, 19.942], [7.383, 7.31, 23.691], [9.132, 10.456, 27.841], [3.876, 2.355, 25.832], [2.191, 4.615, 21.861], [0.384, 4.882, 26.028], [2.133, 10.455, 27.842], [3.774, 0.908, 22.074], [5.629, 2.398, 27.786], [9.152, 6.298, 23.872], [4.015, 7.596, 23.721], [2.135, 5.205, 27.843], [3.882, 1.104, 27.416], [9.129, 2.398, 27.787], [3.882, 4.881, 26.028], [5.63, 7.647, 27.789], [9.132, 3.769, 26.315], [2.22, 5.544, 20.094], [7.383, 1.104, 27.414], [3.881, 10.131, 26.028], [9.11, 0.99, 23.963], [4.015, 8.889, 22.206], [5.632, 9.019, 26.317], [3.797, 2.16, 23.734], [7.378, 2.357, 25.831], [5.598, 3.582, 24.202], [9.195, 9.983, 22.454], [9.133, 5.206, 27.841], [8.687, 3.202, 21.109], [7.383, 4.884, 26.025], [0.891, 7.572, 19.057], [0.422, 8.676, 22.192], [4.271, 3.144, 19.541], [7.591, 0.823, 22.068], [5.172, 3.166, 16.99], [7.293, 8.753, 22.27], [8.366, 0.208, 14.249], [3.576, 1.709, 15.426], [8.559, 7.068, 18.51], [4.662, 5.632, 12.894], [3.748, 7.868, 19.472], [0.51, 3.456, 22.142], [5.548, 7.131, 13.673], [1.873, 2.875, 16.848], [6.75, 8.631, 13.951], [6.204, 1.454, 15.037], [5.451, 4.831, 22.437], [9.006, 9.574, 17.299], [1.713, 9.702, 16.114], [8.4, 0.615, 17.676], [4.08, 7.478, 14.716], [7.33, 2.172, 20.558], [2.533, 3.672, 13.854], [6.613, 0.481, 17.388], [0.136, 3.162, 15.026], [5.19, 4.148, 18.401], [6.757, 3.175, 19.204], [1.921, 2.435, 19.784], [5.406, 5.224, 20.74], [0.939, 7.256, 14.873], [3.9, 5.426, 18.089], [4.884, 0.826, 16.333], [7.267, 6.748, 16.865], [9.182, 9.116, 20.374], [9.704, 7.557, 19.734], [2.364, 8.41, 15.219], [2.16, 3.444, 24.165], [1.902, 2.452, 14.841], [8.977, 6.813, 16.048], [6.366, 6.319, 15.353], [10.345, 3.375, 12.423], [6.386, 3.037, 22.026], [2.691, 6.79, 18.717], [8.525, 1.804, 16.255], [10.221, 1.416, 18.111], [4.414, 9.755, 15.801], [0.875, 2.763, 18.35], [9.508, 6.281, 20.953], [2.415, 9.29, 13.575]]}, "structure_after_r2SCAN": {"cell_angstrom": [10.5, 10.5, 33.0], "elements": "Si O O Si Si O O O O Si O O O Si O Si O Si O O O O Si O Si Si Si Si O O Si O O O Si Si Si Si O O O O Si O O O Si O O O O O O O O Si O O O O O O O O O Si O Si O Si O Si O O O Hf O O Hf O Hf Hf Hf O O Hf Hf O Hf O O O Hf O Hf O O O O O Hf Hf O O Hf O Hf O O O O O O Hf Hf O O Hf O O O O O Hf O Hf O O O Hf O Hf O O O Hf Hf O O Hf O O O O O O O O O O O O O O O W O O O W O O W O W O O O W O O O O O W W O W W O W O O O O W O O O W O O", "tags": "011110101110101011011100011100110011010010000101001111111101111000100001212211212121211222211211112122212211112111122122121122222212211212112121111111111111111111111111111111111111111111111111", "positions_angstrom": [[6.169, 8.598, 8.539], [0.687, 10.219, 11.799], [10.006, 3.188, 9.745], [9.815, 9.953, 11.006], [7.698, 5.748, 11.399], [3.147, 6.063, 6.78], [2.021, 0.832, 13.867], [7.966, 6.501, 6.036], [5.116, 8.257, 9.798], [8.449, 9.098, 13.537], [8.755, 0.866, 19.7], [3.481, 0.656, 8.199], [6.448, 4.86, 10.889], [1.668, 5.991, 7.47], [5.201, 8.023, 12.312], [1.436, 3.488, 6.17], [9.514, 7.88, 13.724], [2.212, 10.466, 12.363], [7.749, 8.847, 8.73], [6.845, 8.158, 17.399], [4.985, 1.201, 10.21], [2.869, 7.329, 11.203], [9.06, 3.06, 6.516], [9.16, 4.525, 7.161], [2.323, 1.757, 8.387], [10.41, 4.12, 11.006], [4.928, 4.734, 11.457], [2.44, 6.028, 10.348], [2.502, 4.258, 5.157], [5.231, 5.897, 5.38], [8.752, 7.82, 9.453], [9.11, 5.028, 11.288], [0.892, 1.212, 8.909], [1.892, 6.64, 8.95], [4.139, 8.358, 11.108], [10.074, 3.522, 13.859], [6.396, 6.218, 6.524], [9.99, 6.637, 14.643], [6.425, 4.864, 7.461], [9.197, 1.808, 7.55], [7.348, 6.175, 12.926], [5.918, 7.503, 7.379], [6.14, 3.351, 6.884], [2.119, 2.193, 6.835], [5.834, 2.175, 7.953], [2.968, 2.771, 9.499], [3.899, 4.96, 5.807], [3.419, 9.735, 11.471], [10.445, 3.09, 5.576], [4.702, 3.563, 6.135], [4.541, 0.661, 18.139], [9.869, 5.122, 14.088], [1.232, 5.069, 10.868], [2.684, 6.963, 16.995], [3.881, 5.26, 10.323], [3.767, 2.122, 10.802], [4.533, 3.211, 11.711], [9.224, 0.667, 10.08], [7.493, 2.953, 6.001], [8.701, 2.659, 14.03], [7.822, 7.107, 10.557], [9.998, 8.625, 10.074], [2.647, 1.422, 11.674], [9.209, 6.753, 8.367], [0.376, 6.528, 6.549], [5.028, 0.92, 8.618], [8.587, 9.61, 12.02], [9.854, 1.72, 9.032], [5.696, 10.062, 8.118], [9.309, 6.097, 6.919], [1.32, 4.409, 7.53], [8.271, 1.386, 14.935], [7.782, 10.016, 26.147], [2.745, 10.164, 20.437], [2.528, 2.28, 27.912], [6.032, 3.652, 26.437], [6.014, 6.17, 23.926], [0.708, 0.581, 22.251], [4.284, 6.236, 27.54], [1.274, 5.742, 22.926], [2.532, 3.65, 26.439], [6.066, 10.027, 22.508], [9.531, 8.902, 26.44], [6.071, 0.872, 24.013], [6.034, 5.09, 27.963], [7.776, 2.065, 23.86], [0.724, 7.378, 23.878], [7.78, 7.49, 25.955], [0.784, 6.237, 27.54], [0.779, 7.489, 25.955], [9.532, 7.532, 27.913], [6.034, 8.67, 24.323], [2.475, 9.924, 22.346], [6.033, 10.34, 27.962], [9.805, 4.686, 22.582], [2.558, 8.383, 24.25], [4.031, 5.766, 22.8], [9.476, 3.436, 24.214], [2.529, 7.53, 27.915], [0.468, 4.105, 18.629], [2.531, 8.901, 26.441], [7.783, 6.237, 27.539], [4.276, 7.489, 25.956], [6.141, 0.719, 20.59], [0.782, 0.988, 27.537], [0.782, 10.015, 26.149], [0.822, 1.97, 23.787], [4.284, 3.425, 22.327], [2.52, 0.788, 23.994], [7.728, 5.232, 22.655], [0.778, 2.239, 25.953], [9.548, 8.688, 24.264], [6.918, 5.328, 18.021], [4.102, 1.025, 20.065], [7.783, 7.187, 23.818], [9.532, 10.34, 27.963], [4.275, 2.239, 25.954], [2.567, 4.526, 21.973], [0.783, 4.766, 26.15], [2.532, 10.339, 27.964], [4.229, 0.776, 22.204], [6.029, 2.282, 27.908], [9.549, 6.202, 23.977], [4.395, 7.484, 23.835], [2.534, 5.089, 27.964], [4.282, 0.988, 27.538], [9.529, 2.282, 27.909], [4.282, 4.765, 26.149], [6.029, 7.531, 27.911], [9.532, 3.653, 26.437], [2.579, 5.432, 20.221], [7.782, 0.988, 27.536], [4.281, 10.015, 26.15], [9.503, 0.891, 24.079], [4.409, 8.756, 22.316], [6.031, 8.903, 26.438], [4.208, 2.055, 23.851], [7.777, 2.241, 25.952], [5.99, 3.486, 24.327], [9.586, 9.88, 22.57], [9.533, 5.09, 27.963], [9.023, 3.012, 21.412], [7.783, 4.768, 26.147], [1.204, 7.447, 19.196], [0.813, 8.575, 22.308], [4.69, 3.018, 19.713], [7.942, 0.679, 22.229], [5.547, 3.018, 17.144], [7.68, 8.611, 22.41], [8.75, -0.08, 14.43], [4.009, 1.46, 15.547], [8.893, 6.907, 18.537], [4.896, 5.554, 12.894], [4.046, 7.806, 19.278], [0.906, 3.35, 22.254], [5.821, 7.001, 13.725], [2.316, 2.768, 16.887], [6.992, 8.499, 13.97], [6.695, 1.38, 15.233], [5.83, 4.721, 22.564], [9.465, 9.413, 17.538], [2.296, 9.434, 16.131], [8.906, 0.488, 17.858], [4.254, 7.44, 14.737], [7.676, 2.032, 20.688], [3.094, 3.477, 13.99], [7.12, 0.418, 17.598], [0.623, 2.928, 14.94], [5.552, 4.025, 18.538], [7.189, 3.118, 19.364], [2.367, 2.342, 19.879], [5.806, 5.146, 20.878], [1.062, 6.932, 14.936], [4.228, 5.236, 18.225], [5.404, 0.704, 16.509], [7.519, 6.676, 16.961], [9.501, 8.945, 20.506], [10.004, 7.407, 19.804], [2.507, 8.102, 15.094], [2.552, 3.336, 24.295], [2.412, 2.256, 14.927], [9.139, 6.707, 16.019], [6.514, 6.321, 15.441], [10.62, 3.26, 12.362], [6.692, 2.904, 22.131], [2.964, 6.624, 18.74], [9.062, 1.584, 16.359], [10.732, 1.283, 18.227], [5.218, 9.619, 15.966], [1.356, 2.652, 18.421], [9.852, 6.118, 21.02], [2.299, 8.963, 13.533]]}, "notes_on_the_results": {"note": "This is one small cell. Its step scatters from cell to cell by 0.6 to 1.2 V, depending on the layer, so only the mean of many is a prediction. A state's shares are as the DFT code divides it among the atoms, and another division would give other shares. In 25 of the 108 cells in the mean, cutting 3 bonds or fewer would part the two films. The other 83 have a mean shift of −0.36 ± 0.10 V."}, "run_times": ["melt and quench of 2 cells with the learned potential PET-MAD, 64 runs (192 atoms): 2,823 to 6,207 s each on 4 vCPUs (AMD EPYC, Intel Xeon).", "r²SCAN relaxation, 128 runs (192 atoms): 179 to 1,510 s each on 16 vCPUs (AMD EPYC, Intel Xeon).", "HSE06 single point, 4 runs (192 atoms): 663 to 1,367 s each on 16 vCPUs (AMD EPYC, Intel Xeon)."]}